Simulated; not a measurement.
{"material": "Pnma PdSi(011) on P4/mbm Hf₃Ge₂(100)", "family": "joints between two conductors", "design": {"substrate": "Hf3Ge2", "film": "PdSi", "fit": 1}, "method": "One abrupt interface between two stoichiometric slabs in vacuum, at 0 K, with the film strained to the substrate. Indices are on the axes of each space group's standard setting. Each crystal was relaxed beforehand in r²SCAN+rVV10 in VASP. The learned potential PET-MAD ranked its faces and endings, and with D3 chose the arrangement, and but for magnetic metals and some other magnets set the film's thinning and inner displacements and each slab's far face, which DFT holds as they are. r²SCAN+rVV10 in our DFT code (PAW, 480 eV, dipole correction) relaxed up to 6 Å on each side of the interface, and the same atoms of each slab alone, for up to three pairs of endings. The values are those of the pair with the highest work of separation less the cost of its two cuts, which is the potential's less what the bare slabs gain in DFT.", "check_against_measurements": {"summary": "The works were compared with published values for 30 pairs. The 6 pairs of solid elements, whose values rest on estimated surface energies, were 0.27 J/m² off (root mean square), but the 24 of a metal on a carbide, nitride or boride, mostly measured as liquid drops and then raised by 28% (the median by which the solid metals' calculated surface energies exceed their liquids' measured surface tensions), were 1.3 J/m² too high on average, and their differences hardly beat predicting none (1.15 against 1.26 J/m²). The work functions of 41 faces, nearly all of elements, were 0.31 eV off, and 0.11 eV too low on average. Works between other compounds, and the distance, are unchecked. About a fifth of the library was added after this comparison: most of its magnets, ordered alloys and semimetals, every crystal of over 24 atoms, and those with Pr, Nd or a noble gas.", "properties": {"work of separation": {"bar": "missed, with an error in a change of 1.18 J/m², against a bar of 0.45 and 1.44 for predicting no change", "least_change_taken_as_resolved": "1.45 J/m²"}, "contact potential": {"bar": "missed, with an error in a change of 0.41 eV, against a bar of 0.30 and 0.82 for predicting no change", "least_change_taken_as_resolved": "0.45 eV"}}}, "warnings": ["Nothing tests how far the two crystals would react in time, or whether this interface could be grown. Other faces, endings or oxygen contents can give very different values."], "caution": "Some of these results are doubtful; see the notes after them.", "substrate": {"formula": "Hf3Ge2", "space_group": "P4/mbm", "lattice_lengths_A": [7.088, 7.088, 3.684], "face": "(100)", "cells_in_the_ending": 1, "outer_planes_before_relaxing": "Hf, HfGe at 1.1 Å, HfGe at 2.5 Å", "on_the_relaxed_bare_face": "each element's outermost atom lies at a depth of 0.0 Å for Hf and 0.7 Å for Ge", "bare_work_function_eV": 3.42}, "film": {"formula": "PdSi", "space_group": "Pnma", "lattice_lengths_A": [5.599, 3.411, 6.148], "face": "(011)", "cells_in_the_ending": 1, "outer_planes_before_relaxing": "Si₂, Pd₂ at 0.8 Å, Pd₂ at 1.1 Å, Si₂ at 1.9 Å", "on_the_relaxed_bare_face": "each element's outermost atom lies at a depth of 0.0 Å for Si and 0.9 Å for Pd", "note": "The lattice lengths are the unstrained crystal's, and the bare levels the strained film's.", "bare_work_function_eV": 4.88}, "fit": "2 cells of PdSi(011) on 3 of Hf₃Ge₂(100), with [01-1] along [010], in 78.3 Å² and 124 atoms; the film is strained by +0.8% and −1.3% in the plane and +0.3% along its normal", "values": {"work_of_separation_J_per_m2": 3.23, "shortest_distance_across_A": 2.4, "contact_potential_eV": 1.46}, "standard_errors": {}, "definitions": {"work_of_separation_J_per_m2": "The energy to part the interface into two relaxed slabs, with the film still strained.", "shortest_distance_across_A": "The shortest distance between an atom of the substrate and one of the film.", "contact_potential_eV": "The film's work function less the substrate's, on the bare faces that join."}, "search": ["the learned potential PET-MAD, with D3's dispersion, relaxed 32 placings of 2 pairs of endings, and has a work of separation of 3.34 J/m² for this one", "Hf₃Ge₂ ends, before relaxing and in one cell of its face, in Hf, HfGe at 1.1 Å, HfGe at 2.5 Å", "PdSi ends, before relaxing and in one cell of its face, in Si₂, Pd₂ at 0.8 Å, Pd₂ at 1.1 Å, Si₂ at 1.9 Å"], "other_endings": ["in the same DFT with Hf₃Ge₂ ending in HfGe, HfGe at 1.6 Å, Hf at 2.6 Å, which ranks 1.06 J/m² behind: contact potential +0.74 eV and work of separation 2.17 J/m², with a bare work function of 4.14 eV for Hf₃Ge₂ and Si–Ge nearest across (its joined cell's furthest atom, of Si, moved 1.43 Å; less sure, for a rearranged joined cell)"], "bonding": "shortest distance across 2.40 Å (Si–Ge, the film's atom first); contacts within 1.17 times their covalent radii and 0.7 Å of both atoms' shortest: Si–Ge 6.4 per nm² at 2.40–2.69 Å, Si–Hf 17.9 per nm² at 2.61–3.10 Å, Pd–Hf 12.8 per nm² at 2.67–3.33 Å, Pd–Ge 1.3 per nm² at 3.03 Å", "structure": {"cell_A": [[0.0, 7.088, 0.0], [-11.052, 0.0, 0.0], [0.0, 0.0, 38.4]], "symbols": "Ge Hf Hf Ge Hf Ge Hf Hf Ge Hf Ge Hf Hf Ge Hf Ge Hf Hf Ge Hf Ge Hf Hf Ge Hf Ge Hf Hf Ge Hf Ge Hf Hf Ge Hf Ge Hf Hf Ge Hf Ge Hf Hf Ge Hf Ge Hf Hf Ge Hf Ge Hf Hf Ge Hf Ge Hf Hf Ge Hf Si Si Pd Pd Pd Pd Si Si Si Si Pd Pd Pd Pd Si Si Si Si Pd Pd Pd Pd Si Si Si Si Pd Pd Pd Pd Si Si Si Si Pd Pd Pd Pd Si Si Si Si Pd Pd Pd Pd Si Si Si Si Pd Pd Pd Pd Si Si Si Si Pd Pd Pd Pd Si Si", "substrate_atoms": 60, "positions_from_the_learned_potential_A": [[-7.37, 2.69, 6.71], [-5.53, 4.57, 7.14], [-5.53, 1.26, 8.11], [-7.37, 6.18, 8.29], [-7.37, 3.55, 9.36], [-7.37, 0.92, 10.23], [-5.53, 5.89, 10.48], [-5.53, 2.34, 11.65], [-7.37, 4.47, 11.93], [-7.37, 0.0, 12.86], [-7.37, 2.62, 13.78], [-5.53, 4.75, 14.06], [-5.52, 1.22, 15.23], [-7.37, 6.19, 15.46], [-7.34, 3.56, 16.33], [-7.34, 1.01, 17.41], [-5.5, 5.98, 17.56], [-5.5, 2.48, 18.92], [-7.36, 4.47, 18.81], [-7.36, 0.11, 20.02], [-3.68, 2.69, 6.71], [-1.84, 4.57, 7.14], [-1.84, 1.26, 8.11], [-3.68, 6.18, 8.29], [-3.68, 3.55, 9.36], [-3.68, 0.92, 10.23], [-1.84, 5.89, 10.48], [-1.84, 2.34, 11.65], [-3.68, 4.47, 11.93], [-3.68, 0.0, 12.86], [-3.68, 2.62, 13.78], [-1.84, 4.75, 14.06], [-1.85, 1.23, 15.24], [-3.68, 6.18, 15.46], [-3.69, 3.57, 16.4], [-3.71, 1.02, 17.4], [-1.86, 5.97, 17.58], [-1.82, 2.33, 18.85], [-3.58, 4.48, 18.98], [-3.7, 0.0, 20.01], [-11.05, 2.69, 6.71], [-9.21, 4.57, 7.14], [-9.21, 1.26, 8.11], [-0.0, 6.18, 8.29], [-11.05, 3.55, 9.36], [-11.05, 0.92, 10.23], [-9.21, 5.89, 10.48], [-9.21, 2.34, 11.65], [0.0, 4.47, 11.93], [0.0, 0.0, 12.86], [0.0, 2.62, 13.78], [-9.21, 4.75, 14.06], [-9.21, 1.22, 15.24], [-0.01, 6.18, 15.46], [-0.01, 3.55, 16.37], [-0.0, 0.94, 17.4], [-9.23, 5.94, 17.57], [-9.26, 2.46, 18.74], [-0.11, 4.45, 18.95], [-0.12, 6.96, 20.06], [-6.72, 0.41, 31.69], [-5.81, 3.95, 31.69], [-7.64, 5.35, 30.95], [-10.41, 1.81, 30.94], [-7.58, 2.51, 30.67], [-4.94, 6.05, 30.67], [-8.62, 0.4, 30.05], [-9.43, 3.94, 30.05], [-6.67, 5.99, 28.87], [-5.86, 2.45, 28.87], [-7.68, 3.86, 28.1], [-10.37, 0.32, 28.1], [-7.63, 0.97, 27.78], [-4.9, 4.51, 27.78], [-8.6, 5.94, 27.01], [-9.45, 2.39, 27.01], [-6.64, 4.37, 25.95], [-5.8, 0.81, 25.92], [-7.66, 2.24, 25.21], [-10.41, 5.78, 25.15], [-7.61, 6.42, 24.92], [-4.87, 2.89, 24.83], [-8.61, 4.33, 24.16], [-9.51, 0.76, 24.12], [-6.7, 2.93, 23.05], [-5.73, 6.45, 22.85], [-7.67, 0.79, 22.62], [-10.33, 4.37, 22.36], [-7.56, 5.02, 22.11], [-5.04, 1.47, 21.96], [-8.38, 2.67, 21.19], [-9.22, 5.06, 20.3], [-1.19, 0.41, 31.69], [-0.28, 3.95, 31.69], [-2.12, 5.35, 30.95], [-4.88, 1.81, 30.94], [-2.06, 2.51, 30.67], [-10.47, 6.05, 30.67], [-3.1, 0.4, 30.05], [-3.9, 3.94, 30.05], [-1.14, 5.99, 28.87], [-0.33, 2.45, 28.87], [-2.15, 3.86, 28.1], [-4.85, 0.32, 28.1], [-2.1, 0.97, 27.78], [-10.42, 4.51, 27.78], [-3.08, 5.94, 27.01], [-3.92, 2.39, 27.01], [-1.19, 4.38, 25.91], [-0.33, 0.85, 25.93], [-2.12, 2.27, 25.08], [-4.82, 5.78, 25.09], [-2.08, 6.49, 24.82], [-10.44, 2.92, 24.83], [-2.99, 4.38, 23.97], [-3.89, 0.8, 24.0], [-1.14, 2.91, 22.83], [-0.36, 6.41, 22.89], [-2.13, 0.79, 22.2], [-4.8, 4.28, 22.38], [-2.07, 4.9, 21.7], [-10.36, 1.54, 22.0], [-3.3, 2.77, 21.01], [-5.6, 5.12, 20.31]], "relaxed_positions_A": [[-7.37, 2.69, 6.71], [-5.53, 4.57, 7.14], [-5.53, 1.26, 8.11], [-7.37, 6.18, 8.29], [-7.37, 3.55, 9.36], [-7.37, 0.92, 10.23], [-5.53, 5.89, 10.48], [-5.53, 2.34, 11.65], [-7.37, 4.47, 11.93], [-7.37, 0.0, 12.86], [-7.37, 2.62, 13.78], [-5.53, 4.75, 14.06], [-5.52, 1.22, 15.23], [-7.37, 6.19, 15.48], [-7.35, 3.55, 16.35], [-7.35, 0.99, 17.41], [-5.51, 5.95, 17.58], [-5.47, 2.43, 18.91], [-7.36, 4.42, 18.82], [-7.38, 0.1, 20.04], [-3.68, 2.69, 6.71], [-1.84, 4.57, 7.14], [-1.84, 1.26, 8.11], [-3.68, 6.18, 8.29], [-3.68, 3.55, 9.36], [-3.68, 0.92, 10.23], [-1.84, 5.89, 10.48], [-1.84, 2.34, 11.65], [-3.68, 4.47, 11.93], [-3.68, 0.0, 12.86], [-3.68, 2.62, 13.78], [-1.84, 4.75, 14.06], [-1.84, 1.21, 15.24], [-3.68, 6.18, 15.48], [-3.67, 3.56, 16.41], [-3.7, 0.98, 17.39], [-1.85, 5.93, 17.61], [-1.82, 2.32, 18.82], [-3.61, 4.46, 18.99], [-3.67, -0.01, 20.05], [-11.05, 2.69, 6.71], [-9.21, 4.57, 7.14], [-9.21, 1.26, 8.11], [-0.0, 6.18, 8.29], [-11.05, 3.55, 9.36], [-11.05, 0.92, 10.23], [-9.21, 5.89, 10.48], [-9.21, 2.34, 11.65], [0.0, 4.47, 11.93], [0.0, 0.0, 12.86], [0.0, 2.62, 13.78], [-9.21, 4.75, 14.06], [-9.22, 1.22, 15.24], [-0.0, 6.17, 15.47], [-0.02, 3.54, 16.38], [-0.0, 0.91, 17.41], [-9.21, 5.92, 17.57], [-9.27, 2.42, 18.76], [-0.08, 4.43, 18.98], [-0.15, 6.95, 20.08], [-6.72, 0.43, 31.76], [-5.81, 3.98, 31.77], [-7.64, 5.38, 31.02], [-10.41, 1.83, 31.01], [-7.58, 2.54, 30.74], [-4.94, 6.08, 30.74], [-8.62, 0.43, 30.12], [-9.43, 3.97, 30.12], [-6.67, 6.02, 28.94], [-5.86, 2.48, 28.94], [-7.68, 3.89, 28.17], [-10.37, 0.34, 28.17], [-7.63, 1.0, 27.85], [-4.9, 4.54, 27.85], [-8.61, 5.97, 27.08], [-9.45, 2.42, 27.08], [-6.62, 4.36, 26.0], [-5.81, 0.82, 25.96], [-7.66, 2.25, 25.25], [-10.41, 5.8, 25.18], [-7.62, 6.4, 24.97], [-4.86, 2.9, 24.88], [-8.63, 4.33, 24.16], [-9.51, 0.75, 24.14], [-6.69, 2.91, 23.09], [-5.73, 6.42, 22.86], [-7.66, 0.79, 22.64], [-10.33, 4.34, 22.31], [-7.56, 4.97, 22.11], [-5.03, 1.43, 21.98], [-8.39, 2.64, 21.21], [-9.2, 5.11, 20.3], [-1.19, 0.43, 31.76], [-0.28, 3.98, 31.77], [-2.12, 5.38, 31.02], [-4.88, 1.83, 31.01], [-2.06, 2.54, 30.74], [-10.47, 6.08, 30.74], [-3.1, 0.43, 30.12], [-3.9, 3.97, 30.12], [-1.15, 6.02, 28.94], [-0.33, 2.48, 28.94], [-2.15, 3.89, 28.17], [-4.85, 0.34, 28.17], [-2.1, 1.0, 27.85], [-10.42, 4.54, 27.85], [-3.08, 5.97, 27.08], [-3.92, 2.42, 27.08], [-1.17, 4.39, 25.96], [-0.34, 0.86, 25.98], [-2.13, 2.32, 25.1], [-4.82, 5.82, 25.15], [-2.07, 6.48, 24.88], [-10.44, 2.91, 24.88], [-2.99, 4.41, 23.93], [-3.87, 0.79, 24.02], [-1.14, 2.9, 22.79], [-0.38, 6.38, 22.88], [-2.13, 0.76, 22.23], [-4.8, 4.24, 22.35], [-2.09, 4.87, 21.58], [-10.35, 1.5, 22.01], [-3.31, 2.7, 21.0], [-5.61, 5.12, 20.32]], "largest_force_eV_per_A": 0.02}, "notes_on_the_results": {"warnings": ["The joined cell has rearranged, moving an atom of Si in PdSi by 2.1 Å, and another search could end elsewhere."]}, "run_times": ["structure search with the learned potential PET-MAD and D3 (124 atoms): 335 s on 16 vCPUs (AMD EPYC).", "r²SCAN+rVV10 relaxation of a slab in our DFT code, 5 runs (60 to 124 atoms): 44 to 1,024 s each on 16 vCPUs (AMD EPYC, Intel Xeon).", "r²SCAN+rVV10 single point of a slab in our DFT code, 2 runs (124 atoms): 310 to 637 s each on 60 vCPUs (AMD EPYC, Intel Xeon).", "r²SCAN+rVV10 single point of a slab in our DFT code, 3 runs (60 to 64 atoms): 82 to 224 s each on 16 vCPUs (AMD EPYC, Intel Xeon)."]}